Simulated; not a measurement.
{"formula": "Na3FeO3", "space_group": "Cc", "property": "refractive index and optical absorption", "method": {"name": "r²SCAN+U by independent particles, moved to HSE06's gap, without excitons, local fields, phonons or spin–orbit coupling", "program": "dft", "known_error": "We have no test on magnets, and in our tests on 54 other crystals with direct gaps over 1.2 eV, it missed the refractive index measured below the gap by 3% on average."}, "notes": ["In a magnet one shift for all transitions is crude, and those within an ion's own shell, which colour many such crystals, are missing.", "The onsets share the error of HSE06's gap. In our tests on 44 magnetic insulators of 3d metals, HSE06 missed the measured gap, mostly an edge of absorption, by 0.7 eV on average, and was usually too wide.", "The remaining notes are on the crystal's structure and ground state.", "A real form can lie above another if it is made at high pressure or temperature. DFT can also misrank two forms, as r²SCAN puts rutile above anatase, and hcp Co above bcc.", "In our tests on oxides, the gap in r²SCAN with a U missed measured ones by 0.5 eV on average, and was about as often too wide as too narrow.", "r²SCAN+U can choose the wrong magnetic order, or give one to a crystal that really has none."], "values": {"refractive_index_at_long_wavelengths": 1.73, "electronic_permittivity": 2.98, "refractive_index_at_589_nm": 1.78, "refractive_index_at_589_nm_by_polarisation": {"at 10° from c": 1.76, "nearly perpendicular to the bc plane": 1.78, "along b": 1.79}, "birefringence_at_long_wavelengths": 0.021, "birefringence_at_589_nm": 0.024, "abbe_number": 20, "onset_of_direct_absorption_at_1_per_μm_eV": 3.89, "onset_above_band_gap_eV": 0.21, "onset_of_direct_absorption_at_10_per_μm_eV": 4.51, "direct_absorption_at_589_nm_per_μm": 0, "efficiency_of_an_ideal_solar_cell_0.5_μm_thick_by_direct_absorption_percent": 0.2}, "structure": {"cell": {"a": 13.175, "b": 10.675, "c": 6.1, "beta": 116.8}, "sites": [["Na", "4a", 0, 0.0248, 0], ["Na", "4a", 0.0176, 0.4777, 0.4135], ["Na", "4a", 0.1231, 0.2899, 0.881], ["Na", "4a", 0.2524, 0.0444, 0.9303], ["Na", "4a", 0.2616, 0.4727, 0.6589], ["Na", "4a", 0.3627, 0.2361, 0.3667], ["Fe", "4a", 0.1334, 0.2383, 0.3487], ["Fe", "4a", 0.3881, 0.2632, 0.9256], ["O", "4a", 0.1417, 0.4022, 0.2495], ["O", "4a", 0.1804, 0.1258, 0.1767], ["O", "4a", 0.2339, 0.2315, 0.69], ["O", "4a", 0.3851, 0.3991, 0.1103], ["O", "4a", 0.438, 0.1236, 0.128], ["O", "4a", 0.4802, 0.3041, 0.7692]], "relaxed_in": "r²SCAN+U (U = 2.5 eV on Fe)", "starting_structure": "a measured one from the Crystallography Open Database"}, "ground_state": {"method": "r²SCAN+U", "program": "dft", "energy_above_hull_meV_per_atom": 7, "magnetic_order": "ferrimagnetic"}, "notes_on_the_results": {"notes": ["Every transition is moved up by 0.96 eV, which makes the least direct gap 3.74 eV, as in HSE06. The band gap in HSE06 is 3.68 eV, and without a phonon or the flip of a spin nothing is absorbed between the two.", "The transition across r²SCAN+U's least direct gap, at Γ, is weak: its Kane energy 2|p|²/m is 0.51 eV, as a mean over polarisations. The first transition at that point whose mean Kane energy is 1 eV or more lies 0.69 eV higher.", "Some polarisation reaches 1 per μm at 3.78 eV, and at 4.33 eV all of them do, a spread of 0.55 eV. The first polarisation lies along b and the last nearly perpendicular to the bc plane, 90° apart.", "Up to 11 eV, the mean ε₂, smoothed by 0.1 eV, has peaks of 3.1 at 5.7 eV, 3.2 at 6.8 eV, 3.1 at 7.3 eV and 1.7 at 8.9 eV.", "The remaining notes are on the crystal's structure and ground state.", "The crystal lies 7 meV per atom above another structure of this formula, a measured one (COD 1534968) in space group P2_1/c.", "Its opposed Fe moments are equal, as in an antiferromagnet, and it counts as ferrimagnetic only because no symmetry relates their sites."]}, "run_times": {"this_property": ["HSE06 single point with band energies (28 atoms, 24 k-points, bands at 4 k-points, spin-polarised): 2.1 min on 16 vCPUs (Intel Xeon).", "r²SCAN+U single point with independent-particle optics (28 atoms, 144 k-points, 225 bands, k·p interpolation between the k-points, spin-polarised): 3.0 min on 16 vCPUs (AMD EPYC).", "r²SCAN+U single point with independent-particle optics (28 atoms, 144 k-points, 1 k-point for the optics, 64 empty bands, spin-polarised): 2.1 min on 16 vCPUs (AMD EPYC).", "Together these used 1.9 vCPU-hours."]}}